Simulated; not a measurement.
{"formula": "TlNO2", "space_group": "P3_121", "property": "Pockels effect", "method": {"name": "r²SCAN perturbation theory for χ⁽²⁾, the Raman tensors, the Born charges and the vibrations at Γ, in a clamped cell at 0 K and at low optical frequency", "program": "The DFT code, with our own scripts for combining those by Veithen, Gonze and Ghosez's formula", "known_error": "In our tests on ten bulk crystals with gaps over 1.5 eV in r²SCAN, a main entry was typically 16% from the measured one and 0.6 to 1.3 times it, but three or four times off against films of AlN and GaN, and other entries were rougher."}, "notes": ["r is in Voigt's notation, with x along a and z along c. Symmetry gives the entries that aren't listed, and all change sign in the inverted crystal.", "Each largest value is over all polarisations of the light and directions of the field. The field's sense, which isn't given, is the one that makes r positive, and its parts' signs follow that.", "A field E changes the refractive index n by −n³rE/2.", "A direction in square brackets is a lattice vector's.", "The tests that give the known error had no compound of Tl.", "The values leave out spin–orbit coupling.", "The remaining notes are on the crystal's structure and ground state.", "The gap in r²SCAN is typically 20 to 30% too narrow, by our tests."], "structure": {"cell": {"a": 5.564, "c": 7.343}, "sites": [["Tl", "3a", 0.2953, 0, "1/3"], ["N", "3b", 0.3103, 0, "5/6"], ["O", "6c", 0.123, 0.4933, 0.0475]], "relaxed_in": "r²SCAN", "starting_structure": "a calculated one from the Materials Project"}, "values": {"largest_r_pm_per_V": 3.43, "largest_n3r_pm_per_V": 28.6, "largest_n3r_over_the_permittivity_along_the_field_pm_per_V": 1.51, "of_the_largest_r": {"light_polarised": "at θ = 49° from z and φ = −30° from x", "field": "along [110]", "electrons_part_pm_per_V": -0.17, "ions_part_pm_per_V": 3.6, "clamped_permittivity_along_the_field": 19.0, "vibrations_that_give_most": [{"frequency_cm-1": 72, "part_pm_per_V": 3.57, "kinetic_energy": "55% on O, 25% on N and 21% on Tl"}, {"frequency_cm-1": 40, "part_pm_per_V": 0.7, "kinetic_energy": "97% on Tl"}, {"frequency_cm-1": 216, "part_pm_per_V": -0.56, "kinetic_energy": "65% on N and 35% on O"}]}, "r_pm_per_V": {"r41": -2.94, "r11": 0.9}, "electrons_parts_pm_per_V": {"r41": 0.0, "r11": -0.3}, "ions_parts_pm_per_V": {"r41": -2.94, "r11": 1.2}, "refractive_indices_for_light_polarised": {"across c": 2.016, "along c": 2.047}}, "ground_state": {"method": "r²SCAN", "program": "dft", "energy_above_hull_meV_per_atom": 143, "magnetic_order": "none"}, "notes_on_the_results": {"notes": ["The electrons' response keeps r²SCAN's own gap, which is about 1.9 eV on its k-mesh, though a mesh can miss the band edges. The cell is clamped, as above its acoustic resonances, so the part that a piezoelectric strain adds is left out.", "An assumed error of 0.06 eV/Å² in the force constants could change the largest r by about 0.69 pm/V.", "The product n³r is largest for about the same light and field as r.", "The ratio of n³r to the clamped permittivity along the field is largest for about the same light and field as r."]}, "run_times": {"this_property": ["r²SCAN DFPT Raman tensors and χ⁽²⁾ with their ground state (12 atoms, 48 k-points, further k-points of its own for the field's response): 37 s on 16 vCPUs (AMD EPYC).", "r²SCAN DFPT Γ-point phonons, permittivity and Born charges with their ground state (12 atoms, 100 k-points, further k-points of its own for the field's response): 35 s on 16 vCPUs (AMD EPYC).", "Together these used 19 vCPU-minutes."]}}